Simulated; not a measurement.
{"formula": "La5YMg6", "space_group": "Cmmm", "property": "magnetic ground state among collinear orders", "method": {"name": "r²SCAN", "program": "dft", "known_error": "On metals with no moment on V to Ni or in an f shell in our tests, it told rightly whether a magnet has a net moment or is an antiferromagnet in 4 of 7, gave moments to 7 of 18 that have no magnetic order, and made weak magnets' moments several times too large. Its competing phases and elements may have used any of our builds. Put on one zero, their energies agreed within 0.13 meV per atom in nine of ten, but about one magnetic run in fifty ended in another state."}, "notes": ["The moments are spins alone, and a site's is that within a sphere whose radius is about 0.4 of its atom's shortest bond.", "A label such as La1 counts that element's sites, in the structure's order.", "The polarisation is averaged over about 0.1 eV."], "caution": "Some of these results are doubtful; see the notes after them.", "values": {"magnetic_order": "ferrimagnetic", "kind_of_order_is_decided_in_this_method": false, "net_moment_μB_per_formula_unit": 0.12, "magnetisation_T": 0.004, "site_moments_μB": {"La1": 0.15, "La2": 0.09, "La3": -0.1, "Y": -0.07}, "spin_polarisation_at_fermi_level_percent": 1, "list_of_orders": [{"order": "weak moments", "energy_meV_per_magnetic_atom": 0}, {"order": "no moments", "energy_meV_per_magnetic_atom": 3.1}]}, "structure": {"cell": {"a": 5.567, "b": 16.724, "c": 7.961}, "sites": [["La", "2a", 0, 0, 0], ["La", "4i", 0, 0.3288, 0], ["La", "4j", 0, 0.3343, 0.5], ["Y", "2d", 0, 0, 0.5], ["Mg", "4l", 0, 0.5, 0.2558], ["Mg", "8n", 0, 0.1629, 0.2562]], "relaxed_in": "r²SCAN", "starting_structure": "a calculated one from the Alexandria database"}, "ground_state": {"method": "r²SCAN", "program": "dft", "energy_above_hull_meV_per_atom": 4}, "notes_on_the_results": {"notes": ["By their coarse meshes of k-points, the list's energies can be several meV off.", "The magnetic order is undecided, since the lowest states are too close to rank with confidence. The values are for one of them. Spins are parallel out to 3.96 Å, and opposed in all of the La2–La3 pairs at 3.98 Å and in none of the La1–La2 pairs at 3.99 Å. DFT often gives a metal weak moments that the real one lacks, so this one's may not be real.", "No state is clearly lower than this one, of those found from seven collinear starts. The list's distances and energies, per La, are from rougher runs with fewer k-points, on the structure relaxed from parallel spins. With the two compared states relaxed and with the full k-points, the best other state whose large spins aren't parallel, which has no moments, lies 2.8 meV per La higher. One rougher run, whose opposed spins are slight within the atomic spheres, ended 2.2 meV per La above parallel spins, and isn't counted among the other states."]}}